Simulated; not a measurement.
{"formula": "Cu4TiSe4", "space_group": "I-42m", "property": "lattice thermal conductivity", "of": {"temperature_K": 300}, "method": {"name": "the phonons' Boltzmann equation with three-phonon, four-phonon and isotope scattering, and wave-like tunnelling between branches, on forces from r²SCAN", "program": "The DFT code, phono3py 4.13 and FourPhonon 1.3, with our own scripts for the force constants", "known_error": "In our test of r²SCAN near 300 K on 44 crystals that are bonded in three dimensions, it lay typically 13% above single crystals' measured values and 50% above polycrystals', and one in ten was off by a factor of 2."}, "notes": ["The crystal is taken as perfectly ordered, and any mixing of its elements on one kind of site, as in a solid solution, would usually lower the conductivity, and greatly if their masses differ widely.", "The conductivity is a mean over directions, for the perfect lattice as it is at 0 K, whether or not that survives to this temperature.", "The force constants were fitted to the forces in 132 randomly displaced supercells, with Born charges found by perturbation theory with r²SCAN.", "The strongest bonds set the cubic forces' share, which says little of a loosely held atom.", "The carriers' medians are weighted by the heat that each mode carries, and that of the free path needn't be the product of the other two. These medians follow whichever modes still carry the heat, so more scattering can raise them.", "Branches are counted from the lowest at each wavevector.", "The phonons' mesh has 1,210 wavevectors, and a listed mode's share of the heat is that of all its equivalent wavevectors together. The modes nearest Γ also stand for the longer waves that the mesh misses, so their shares, and those of the lowest frequencies, depend on the mesh.", "Tunnelling between branches is in the conductivity, and is left out of the shares of the heat and of the medians.", "An element's sites are numbered in the order in which the structure lists them.", "Wavevectors q are in the reciprocal axes of the conventional cell.", "The remaining notes are on the crystal's structure and ground state.", "r²SCAN puts Cu's and Ag's filled d levels too high, so such a compound's gap is typically 0.6 to 1.1 eV too narrow, and can close."], "values": {"conductivity_W_per_m_K": 3.3, "conductivity_by_axis_W_per_m_K": {"a": 3.4, "b": 3.4, "c": 3.1}, "isotopically_pure_conductivity_W_per_m_K": 3.3, "conductivity_in_100_nm_grains_W_per_m_K": 1.6, "conductivity_by_axis_within_one_100_nm_grain_W_per_m_K": {"a": 1.7, "b": 1.7, "c": 1.3}, "frequency_below_which_heat_is_carried_in_100_nm_grains_cm-1": {"50%": 40, "90%": 72}, "percent_of_heat_by_the_lowest_three_branches_in_100_nm_grains": 85, "lattice_thermal_diffusivity_mm2_per_s": 1.7, "isochoric_heat_capacity_MJ_per_m3_K": 1.98, "heat_carriers": {"median_free_path_nm": 110, "median_speed_km_per_s": 2.2, "median_lifetime_ps": 44, "percent_of_heat_capacity_that_carries_half_the_heat": 0.25}, "frequency_below_which_heat_is_carried_cm-1": {"50%": 28, "90%": 56}, "percent_of_heat_by_frequency_cm-1": {"0 to 20": 31, "20 to 30": 24, "30 to 40": 19, "40 to 50": 11, "50 to 60": 8, "60 to 70": 3, "70 to 80": 2, "over 80": 3}, "percent_of_heat_by_branch": {"1": 37, "2": 37, "3": 19, "4": 2, "5": 1, "6": 2, "7 to 27": 2}, "modes_that_carry_the_most_heat": [{"branch": 1, "at": "q = (1/11, 0, 0)", "equivalent_wavevectors": 4, "frequency_cm-1": 13, "speed_km_per_s": 2.4, "lifetime_ps": 360, "percent_of_heat": 8.6}, {"branch": 3, "at": "q = (1/11, 0, 0)", "equivalent_wavevectors": 4, "frequency_cm-1": 23, "speed_km_per_s": 4.2, "lifetime_ps": 71, "percent_of_heat": 5.2}, {"branch": 1, "at": "q = (0, 0, 1/5)", "equivalent_wavevectors": 2, "frequency_cm-1": 14, "speed_km_per_s": 2.4, "lifetime_ps": 360, "percent_of_heat": 4.8}, {"branch": 2, "at": "q = (0, 0, 1/5)", "equivalent_wavevectors": 2, "frequency_cm-1": 14, "speed_km_per_s": 2.4, "lifetime_ps": 360, "percent_of_heat": 4.8}, {"branch": 2, "at": "q = (1/11, 0, 1/5)", "equivalent_wavevectors": 8, "frequency_cm-1": 20, "speed_km_per_s": 2.5, "lifetime_ps": 85, "percent_of_heat": 4.0}, {"branch": 1, "at": "q = (1/11, 0, 1/5)", "equivalent_wavevectors": 8, "frequency_cm-1": 16, "speed_km_per_s": 2.0, "lifetime_ps": 120, "percent_of_heat": 3.7}, {"branch": 2, "at": "q = (1/11, 0, 0)", "equivalent_wavevectors": 4, "frequency_cm-1": 14, "speed_km_per_s": 2.6, "lifetime_ps": 120, "percent_of_heat": 3.4}, {"branch": 2, "at": "q = (1/11, 1/11, 1/5)", "equivalent_wavevectors": 8, "frequency_cm-1": 22, "speed_km_per_s": 2.1, "lifetime_ps": 100, "percent_of_heat": 3.1}], "heat_capacity_weighted_anharmonic_linewidth_percent_of_frequency": 3.3, "cubic_forces_at_classical_thermal_displacements_percent_of_harmonic": 21, "four_phonon_percent_of_heat_carrying_phonons_scattering": 12, "tunnelling_percent_of_conductivity": 3}, "structure": {"cell": {"a": 5.627, "c": 11.209}, "sites": [["Cu", "4c", 0, 0.5, 0], ["Cu", "4e", 0, 0, 0.2472], ["Ti", "2a", 0, 0, 0], ["Se", "8i", 0.2506, 0.2506, 0.375]], "relaxed_in": "r²SCAN", "starting_structure": "a calculated one, made by putting other elements into a structure from the Materials Project or the Crystallography Open Database and relaxing it with the learned potential PET-OMat"}, "ground_state": {"method": "r²SCAN", "program": "dft", "energy_above_hull_meV_per_atom": 0, "magnetic_order": "none"}, "notes_on_the_results": {"notes": ["The conductivity would be 13% higher without four-phonon scattering, and unchanged in the relaxation-time approximation.", "Our own correction for the longest sound waves, which phono3py's mesh samples poorly, gives 19% of the conductivity.", "The grains' walls are taken to scatter every phonon. The conductivity in grains includes 0.10 W/(m K) of tunnelling, which was calculated again with the walls' scattering added to the modes' widths. The values by axis within one grain include tunnelling.", "Tunnelling isn't calculated again for the mean values without four-phonon scattering and with one isotope of each element, but is held at 0.10 W/(m K).", "By the fitted force constants, the lowest optical mode at Γ is 68 cm⁻¹, moving the atoms mostly perpendicular to c, with 57% of its kinetic energy on Cu (30% on Cu2 and 27% on Cu1) and 43% on Se; and the lowest mode of the waves that double the cell, at q = (1/2, 1/2, 0), is 44 cm⁻¹, moving the atoms mostly perpendicular to c, with 50% of its kinetic energy on Cu (50% on Cu1) and 50% on Se. A mode can be low because its atoms are heavy, so these shares needn't show which atom is held most loosely.", "A separate calculation of its harmonic spectrum, by frozen waves, found no imaginary mode at its own wavevectors."]}, "run_times": {"this_property": ["Drawing of randomly displaced supercells: 2 s on 4 vCPUs (AMD EPYC).", "r²SCAN single point, 78 runs: from 12 s (36 atoms, 12 k-points) to 25 s (27 atoms, 32 k-points) on 16 vCPUs (AMD EPYC), summing to 21 min.", "r²SCAN single point, 58 runs: from 20 s (27 atoms, 9 k-points) to 44 s (45 atoms, 6 k-points) on 4 vCPUs (AMD EPYC), summing to 32 min.", "r²SCAN DFPT permittivity and Born charges with their ground state (9 atoms, 75 k-points, further k-points of its own for the field's response): 34 s on 4 vCPUs (AMD EPYC).", "phono3py and FourPhonon, phonon Boltzmann transport with three-phonon scattering and randomly sampled four-phonon processes, after a fit of force constants to given forces (9 atoms, 1,210 three-phonon q-points): 4.3 min on 16 vCPUs (AMD EPYC).", "Together these used 9.0 vCPU-hours."]}}